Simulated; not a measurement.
{"formula": "Sr2LaAl2O7", "space_group": "I4/mmm", "property": "magnetic moments under pressure", "method": {"name": "r²SCAN, from cells of slightly less and more volume with the shape and atoms relaxed, at 0 K", "program": "dft", "known_error": "In our tests of r²SCAN on three strongly magnetic metals, the net moment's fall with pressure was within 12% of the measured one in two of them, but three times too small in YFe₂, and in 29 crystals whose d ln m/d ln V was 1 or more, another meta-GGA found no magnetic order in half, and typically differed by a factor of two in the rest."}, "notes": ["The remaining notes are on the crystal's structure and ground state.", "r²SCAN can give a metal moments that are too large, or that the real one lacks, and can choose the wrong order."], "caution": "The crystal's structure or ground state is in some doubt; see the notes after the results.", "structure": {"cell": {"a": 3.793, "c": 20.041}, "sites": [["Sr", "4e", 0, 0, 0.184], ["La", "2a", 0, 0, 0], ["Al", "4e", 0, 0, 0.4031], ["O", "2b", 0, 0, 0.5], ["O", "4e", 0, 0, 0.3088], ["O", "8g", 0, 0.5, 0.0914]], "relaxed_in": "r²SCAN", "starting_structure": "a calculated one, made by putting other elements into a structure from the Materials Project or the Crystallography Open Database and relaxing it with the learned potential PET-OMat"}, "values": {"log_moment_slope_with_log_volume": 0.21, "hydrostatic_bulk_modulus_GPa": 154}, "ground_state": {"method": "r²SCAN", "program": "dft", "energy_above_hull_meV_per_atom": 36, "magnetic_order": "ferromagnetic", "kind_of_order_is_decided_in_this_method": false}, "notes_on_the_results": {"notes": ["With 2% less and more volume (steps of 0.02 in ln V), and the shape and atoms relaxed, in the same magnetic order, the pressure changes by +3.22 and −2.93 GPa, which is a bulk modulus of 154 GPa. Each 1% of volume changes a by 0.34% and c by 0.31%.", "The integral of the spin density's size, which is 0.10 μB per atom, changes by −0.43% when squeezed and by +0.43% when stretched, so d ln m/d ln V is 0.21. The net moment doesn't change.", "The remaining notes are on the crystal's structure and ground state.", "The magnetic order is undecided, since the lowest states are too close to rank with confidence.", "The ground state's Fermi level lies about 0.3 eV below a gap of about 4.6 eV, with 1 hole between them for every 12 atoms. The crystal's carriers and moments are those of holes in its anions' p bands. A functional without exact exchange spreads such holes too far, and so can a hybrid on the same symmetric structure. A real crystal would probably trap them, on single anions or in bonds between two, and not be a magnetic metal."]}, "run_times": {"this_property": ["r²SCAN relaxation in a fixed cell, 5 runs (12 atoms, 675 k-points, spin-polarised): from 9 s (2 steps) to 44 s (4 steps) on 16 vCPUs, summing to 1.8 min."]}}